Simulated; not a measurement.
{"material": "amorphous SiO₂/largely crystalline HfO₂ with an oxide layer of 75% Pa and 25% B", "family": "dipole layers between amorphous silica and largely crystalline hafnia", "design": {"dopant": "B", "codopant": "Pa", "share": 75}, "added_cations_1e14_per_cm2": {"B": 1.81, "Pa": 5.44}, "method": "Learned potentials made this structure. NEP89 quenched the two films, and PET-MAD relaxed them, and then, with every mass set to 25 u, melted the middle of the stack at 5000 K, held it at 3200 K for 4.5 ps, cooled it to 1400 K in 9 ps and then to 100 K, and relaxed it. r²SCAN at 500 eV (PAW, Γ point, dipole correction) then relaxed it for up to 12 steps, towards 0.12 eV/Å. Atoms tagged 0 stayed where the potentials put them, and those tagged 2 moved as one body. The undoped stacks' and crystalline oxides' values were calculated beforehand in the DFT code, with the same PAW files. A threshold shift is the vacuum step of a blank, which is the same stack with a layer of HfO₂, less this stack's.", "check_against_measurements": "This method missed its check: for six elements, differences between mean shifts were 0.32 V off, where 0.25 was allowed and predicting no change gives 0.44. That supports a large change's direction, and not its size. The other quantities are unchecked. No measured shift was compared for B. No measured shift was compared for Pa.", "limits": "There is no silicon channel, gate metal or fixed charge, and the layer was put at the interface by hand. The potentials have no explicit long-range electrostatics. PET-MAD's energies favour large dipoles more than r²SCAN's do, so it probably exaggerates differences between layers. The slab's free faces can set its gap. The melt's height is fixed by an assumed volume for each oxide, which the added thickness mostly repeats.", "note": "This is one small glass. Its step scatters from glass to glass by 0.6 to 1.2 V, depending on the layer, so only the mean of many is a prediction. A state's shares are as the DFT code divides it among the atoms, and another division would give other shares.", "zero_of_the_shifts": "The blank only adds HfO₂ to HfO₂, which should shift nothing, yet its vacuum step lies 0.26 ± 0.05 V from that of the stack with no layer, for an unknown cause. So the zero of these shifts is unsure by about that much, and those from the blank were mostly more negative than the measured ones. This layer's mean shift is negative from the blank and positive from the stack with no layer, so the calculation doesn't show which way it moves a threshold.", "threshold_shift_of_all_cells_V": {"mean": -0.244, "standard_error": 0.064, "cells": 126, "mean_from_the_stack_with_no_layer": 0.022}, "r2SCAN": {"vacuum_step_hafnia_less_silica_eV": -2.161, "slab_gap_eV": 2.743, "highest_filled_state_shares": {"O": 0.77, "Si": 0.0, "Hf": 0.02, "Pa": 0.21, "B": 0.0}, "lowest_empty_state_shares": {"O": 0.13, "Si": 0.0, "Hf": 0.0, "Pa": 0.87, "B": 0.0}, "threshold_shift_V": 0.569, "largest_force_left_eV_per_angstrom": 0.089, "dopants": {"B": {"effective_coordination_number": 2.98, "oxygen_bond_angstrom": 1.376, "share_of_its_oxygens_on_Si": 0.17, "share_of_its_oxygens_on_Hf": 0.5}, "Pa": {"effective_coordination_number": 4.99, "oxygen_bond_angstrom": 2.146, "share_of_its_oxygens_on_Si": 0.36, "share_of_its_oxygens_on_Hf": 0.4}}, "Si_O_Si_bridges": 43, "oxygens_on_one_Si": 10, "O_O_bonds": 0}, "structure_from_the_learned_potentials": {"cell_angstrom": [10.5, 10.5, 29.0], "elements": "O O O Si O Si O Si O O O Si Si O Si O Si O O Si O O O Si Si O O O Si Si O Si O Si O Si O Si O Si O O Si O Si O O O O Si O O O O O O O O O O Si O Si O Si O O O O O Si O O O O O Hf O Hf Hf Hf Hf O O O O Hf O O Hf O O Hf O O Hf O O Hf O O O Hf O O O O Hf O Hf Hf O O O Hf O Hf O Hf O Hf O O Hf O O O O O O O O O O Hf Hf O Hf O Hf O O Hf O Pa O Pa O O O O Pa O O O O O B O B O Pa O O O O O Pa O Pa", "tags": "00010110010111000001011011011100011010101001101101001010110000110101000111112111221121212222221222112111212122122211121211122221211211212212211211111111111111111111111111", "positions_angstrom": [[5.747, 2.725, 7.389], [1.735, 3.892, 5.42], [0.318, 4.396, 7.567], [6.099, 3.271, 8.846], [6.294, 5.914, 7.249], [4.773, 5.143, 10.756], [1.094, 4.083, 13.809], [0.259, 4.372, 5.94], [9.318, 0.576, 5.159], [10.049, 5.708, 10.039], [5.131, 6.697, 5.153], [10.25, 6.991, 11.107], [0.699, 5.024, 9.043], [1.925, 2.306, 12.055], [8.843, 1.992, 5.819], [10.344, 5.91, 5.536], [7.461, 5.685, 8.351], [9.013, 8.357, 5.799], [1.593, 8.544, 7.523], [6.085, 7.609, 10.386], [6.5, 4.325, 5.198], [5.684, 8.87, 9.44], [8.056, 10.301, 11.378], [5.953, 2.95, 5.8], [1.689, 7.853, 9.011], [7.897, 9.423, 13.831], [3.918, 0.04, 8.386], [1.384, 3.813, 9.892], [0.119, 5.397, 13.68], [4.255, 8.98, 8.713], [9.634, 3.344, 5.329], [9.035, 6.769, 6.001], [1.346, 0.962, 8.191], [2.541, 3.288, 10.906], [3.647, 2.321, 10.215], [6.416, 5.857, 5.62], [0.573, 8.075, 10.18], [2.049, 9.017, 6.04], [5.03, 4.399, 9.326], [10.226, 0.905, 8.222], [7.171, 6.634, 9.64], [4.352, 7.884, 7.492], [3.193, 3.701, 6.148], [1.757, 6.242, 8.774], [7.922, 8.94, 12.285], [0.735, 9.336, 5.183], [3.008, 8.521, 9.652], [6.136, 4.905, 11.602], [9.304, 1.963, 7.388], [4.952, 1.626, 10.948], [8.743, 6.346, 7.573], [9.842, 10.011, 7.495], [0.482, 8.013, 18.366], [4.4, 3.028, 5.235], [9.048, 7.846, 11.768], [3.531, 5.275, 6.63], [4.737, 4.189, 15.858], [3.395, 4.594, 11.412], [7.236, 1.981, 5.484], [2.794, 10.474, 6.148], [9.833, 9.723, 5.895], [7.792, 6.409, 5.045], [9.274, 0.83, 11.209], [10.414, 0.478, 12.327], [3.943, 6.858, 6.256], [9.842, 0.801, 9.736], [7.516, 4.09, 8.668], [0.494, 6.344, 12.412], [2.828, 7.73, 5.442], [3.059, 2.506, 7.271], [2.815, 0.906, 7.5], [6.174, 2.017, 9.88], [8.727, 9.698, 16.669], [5.72, 2.099, 20.312], [3.924, 2.348, 18.233], [2.513, 6.342, 15.777], [0.454, 5.403, 23.524], [2.564, 10.39, 16.792], [0.914, 1.227, 16.542], [0.389, 1.299, 19.826], [2.205, 8.068, 22.42], [7.453, 5.404, 23.524], [8.998, 2.416, 11.51], [2.09, 0.096, 19.992], [7.455, 6.656, 21.941], [9.289, 0.073, 20.069], [9.203, 8.067, 22.422], [6.99, 4.79, 18.954], [7.452, 3.932, 22.137], [5.701, 2.816, 22.426], [0.453, 9.182, 22.137], [9.202, 4.256, 23.952], [7.455, 0.152, 23.53], [7.451, 1.406, 21.949], [5.619, 7.406, 16.488], [0.454, 0.151, 23.531], [5.708, 9.504, 23.952], [2.204, 4.254, 23.954], [2.298, 3.776, 18.334], [3.979, 5.105, 18.328], [7.456, 9.185, 22.133], [5.64, 7.422, 20.049], [7.558, 6.453, 19.764], [6.155, 2.336, 15.665], [5.698, 1.448, 23.903], [7.662, 7.669, 18.222], [2.202, 6.696, 23.892], [0.47, 6.616, 19.805], [5.703, 6.699, 23.894], [3.952, 5.404, 23.522], [4.275, 6.032, 16.559], [3.95, 3.931, 22.134], [9.201, 9.503, 23.955], [9.205, 1.446, 23.903], [2.218, 9.259, 18.496], [9.437, 5.43, 19.479], [5.75, 8.736, 17.979], [2.201, 1.444, 23.905], [9.119, 9.147, 18.612], [5.701, 4.258, 23.948], [3.9, 1.238, 19.878], [5.805, 10.254, 16.519], [2.473, 8.839, 13.112], [2.201, 2.814, 22.429], [0.453, 6.655, 21.939], [3.954, 6.656, 21.939], [2.206, 9.502, 23.95], [2.227, 2.63, 20.213], [9.206, 6.697, 23.896], [9.22, 7.833, 20.33], [1.093, 5.125, 17.247], [0.453, 1.404, 21.947], [8.572, 4.527, 16.341], [4.312, 10.06, 18.863], [9.201, 2.816, 22.428], [3.746, 6.525, 19.781], [3.95, 1.405, 21.947], [5.706, 8.068, 22.42], [9.154, 2.619, 20.238], [3.956, 0.151, 23.53], [3.958, 9.184, 22.136], [0.375, 0.004, 18.122], [7.515, 1.227, 19.796], [0.453, 3.931, 22.137], [2.641, 0.108, 12.725], [6.56, 8.192, 11.805], [4.201, 1.363, 16.242], [2.011, 5.302, 19.831], [9.231, 4.567, 13.297], [2.308, 2.662, 16.409], [6.603, 4.321, 14.418], [7.29, 3.494, 12.625], [0.246, 6.057, 15.152], [4.392, 0.177, 11.38], [4.724, 6.737, 10.574], [1.322, 0.967, 14.48], [7.791, 1.835, 17.912], [5.868, 3.657, 15.322], [5.504, 2.323, 12.31], [1.275, 5.832, 16.066], [8.053, 1.793, 13.79], [8.754, 3.816, 18.025], [9.688, 1.764, 15.692], [0.496, 2.591, 18.21], [3.657, 7.704, 18.12], [4.05, 0.788, 14.33], [2.26, 7.875, 20.295], [7.75, 0.452, 15.455], [7.096, 9.926, 19.058], [10.468, 2.359, 13.521]]}, "structure_after_r2SCAN": {"cell_angstrom": [10.5, 10.5, 29.0], "elements": "O O O Si O Si O Si O O O Si Si O Si O Si O O Si O O O Si Si O O O Si Si O Si O Si O Si O Si O Si O O Si O Si O O O O Si O O O O O O O O O O Si O Si O Si O O O O O Si O O O O O Hf O Hf Hf Hf Hf O O O O Hf O O Hf O O Hf O O Hf O O Hf O O O Hf O O O O Hf O Hf Hf O O O Hf O Hf O Hf O Hf O O Hf O O O O O O O O O O Hf Hf O Hf O Hf O O Hf O Pa O Pa O O O O Pa O O O O O B O B O Pa O O O O O Pa O Pa", "tags": "00010110010111000001011011011100011010101001101101001010110000110101000111112111221121212222221222112111212122122211121211122221211211212212211211111111111111111111111111", "positions_angstrom": [[5.747, 2.725, 7.389], [1.735, 3.892, 5.42], [0.318, 4.396, 7.567], [6.111, 3.256, 8.846], [6.294, 5.914, 7.249], [4.784, 5.067, 10.821], [1.106, 3.929, 13.792], [0.259, 4.372, 5.94], [9.318, 0.576, 5.159], [10.09, 5.637, 10.036], [5.131, 6.697, 5.153], [10.283, 6.9, 11.114], [0.747, 4.984, 9.034], [1.888, 2.184, 12.016], [8.843, 1.992, 5.819], [10.344, 5.91, 5.536], [7.461, 5.685, 8.351], [9.013, 8.357, 5.799], [1.593, 8.544, 7.523], [6.06, 7.55, 10.4], [6.5, 4.325, 5.198], [5.666, 8.821, 9.467], [8.074, 10.18, 11.33], [5.953, 2.95, 5.8], [1.693, 7.825, 9.0], [7.968, 9.319, 13.798], [3.918, 0.04, 8.386], [1.45, 3.771, 9.869], [0.117, 5.238, 13.671], [4.253, 8.975, 8.714], [9.634, 3.344, 5.329], [9.035, 6.769, 6.001], [1.346, 0.962, 8.191], [2.555, 3.203, 10.922], [3.675, 2.256, 10.232], [6.416, 5.857, 5.62], [0.582, 8.008, 10.188], [2.049, 9.017, 6.04], [5.036, 4.353, 9.372], [10.226, 0.905, 8.222], [7.166, 6.607, 9.65], [4.352, 7.884, 7.492], [3.193, 3.701, 6.148], [1.788, 6.218, 8.764], [7.948, 8.829, 12.258], [0.735, 9.336, 5.183], [3.002, 8.512, 9.655], [6.136, 4.802, 11.678], [9.304, 1.963, 7.388], [4.991, 1.538, 10.913], [8.743, 6.346, 7.573], [9.842, 10.011, 7.495], [0.629, 7.461, 18.184], [4.4, 3.028, 5.235], [9.068, 7.736, 11.766], [3.531, 5.275, 6.63], [4.617, 3.654, 15.734], [3.411, 4.49, 11.474], [7.236, 1.981, 5.484], [2.794, 10.474, 6.148], [9.833, 9.723, 5.895], [7.792, 6.409, 5.045], [9.293, 0.714, 11.194], [10.482, 0.318, 12.228], [3.943, 6.858, 6.256], [9.806, 0.788, 9.715], [7.516, 4.09, 8.668], [0.49, 6.23, 12.435], [2.828, 7.73, 5.442], [3.059, 2.506, 7.271], [2.815, 0.906, 7.5], [6.202, 1.97, 9.848], [8.964, 9.403, 16.519], [5.867, 1.54, 20.148], [4.044, 1.857, 18.094], [2.495, 5.9, 15.813], [0.6, 4.802, 23.358], [2.647, 9.869, 16.605], [0.98, 0.687, 16.404], [0.523, 0.732, 19.686], [2.351, 7.466, 22.253], [7.598, 4.802, 23.358], [9.037, 2.289, 11.568], [2.257, -0.461, 19.836], [7.6, 6.055, 21.774], [9.416, -0.493, 19.895], [9.349, 7.466, 22.256], [7.221, 4.28, 18.664], [7.597, 3.331, 21.97], [5.846, 2.215, 22.26], [0.598, 8.581, 21.97], [9.347, 3.654, 23.785], [7.6, -0.45, 23.364], [7.597, 0.804, 21.782], [5.717, 6.911, 16.28], [0.599, -0.451, 23.364], [5.853, 8.903, 23.785], [2.349, 3.652, 23.787], [2.426, 3.23, 18.21], [4.094, 4.605, 18.144], [7.602, 8.583, 21.967], [5.793, 6.858, 19.905], [7.703, 5.918, 19.565], [6.165, 1.908, 15.539], [5.844, 0.847, 23.736], [7.799, 7.166, 18.023], [2.347, 6.095, 23.725], [0.6, 6.062, 19.634], [5.849, 6.098, 23.728], [4.098, 4.802, 23.356], [4.326, 5.578, 16.388], [4.095, 3.329, 21.968], [9.347, 8.901, 23.788], [9.35, 0.845, 23.736], [2.346, 8.724, 18.326], [9.582, 4.861, 19.345], [5.901, 8.262, 17.74], [2.346, 0.842, 23.738], [9.261, 8.623, 18.405], [5.846, 3.657, 23.782], [4.045, 0.7, 19.711], [5.976, 9.825, 16.325], [2.449, 8.607, 12.96], [2.347, 2.212, 22.263], [0.598, 6.054, 21.772], [4.099, 6.055, 21.772], [2.351, 8.9, 23.783], [2.379, 2.074, 20.063], [9.351, 6.096, 23.73], [9.362, 7.277, 20.146], [1.025, 4.575, 17.14], [0.598, 0.802, 21.781], [8.692, 4.045, 16.098], [4.453, 9.589, 18.599], [9.347, 2.214, 22.262], [3.896, 5.997, 19.612], [4.096, 0.803, 21.78], [5.852, 7.466, 22.254], [9.309, 2.037, 20.084], [4.101, -0.45, 23.363], [4.103, 8.582, 21.969], [0.539, -0.553, 18.005], [7.678, 0.72, 19.615], [0.599, 3.329, 21.97], [2.594, -0.134, 12.536], [6.57, 8.097, 11.824], [4.253, 0.851, 16.121], [2.15, 4.755, 19.661], [9.245, 4.408, 13.262], [2.381, 2.105, 16.306], [6.548, 4.022, 14.454], [7.328, 3.367, 12.639], [0.226, 5.841, 15.175], [4.424, 0.089, 11.308], [4.717, 6.663, 10.624], [1.301, 0.662, 14.339], [7.944, 1.392, 17.728], [5.807, 3.227, 15.249], [5.585, 2.189, 12.285], [1.235, 5.423, 16.054], [8.203, 1.707, 13.825], [9.026, 3.354, 17.759], [9.816, 1.517, 15.676], [0.643, 2.032, 18.1], [3.826, 7.199, 17.962], [3.977, 0.44, 14.192], [2.398, 7.322, 20.121], [7.87, 0.253, 15.472], [7.241, 9.44, 18.834], [10.507, 2.174, 13.53]]}, "run_times": ["melt and quench of 2 cells with the learned potential PET-MAD, 64 runs (170 atoms): 2,174 to 5,826 s each on 4 vCPUs (AMD EPYC, Intel Xeon).", "r²SCAN relaxation, 128 runs (170 atoms): 224 to 2,794 s each on 16 vCPUs (AMD EPYC, Intel Xeon).", "HSE06 single point, 4 runs (170 atoms): 547 to 1,471 s each on 16 vCPUs (AMD EPYC, Intel Xeon)."]}